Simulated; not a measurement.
{"formula": "CuMn2(PO4)2", "space_group": "P-1", "property": "effective masses", "method": {"name": "r²SCAN+U without spin–orbit coupling or phonons, as the bare bands' conductivity masses, averaged over each edge's carriers at 300 K", "program": "The DFT code and BoltzTraP2 26.3.1"}, "notes": ["A carrier's mass is the harmonic mean over directions.", "The distance to the next band is the least at one k-point, among the states within 0.1 eV of the edge.", "A density-of-states mass is that of one band with both spins which would hold as many carriers.", "The moments are held in their order, which a real crystal may have lost at 300 K. Another order, even of nearly the same energy, can halve or double a heavy mass.", "Values are capped at 50 mₑ. A heavier mass is only rough, and the interpolation's noise can make it far too light.", "These masses can depend strongly on the U, and with the same U two codes differed by a quarter in one of our tests. Real carriers in such a crystal may hop as small polarons, which are left out.", "Coordinates of k are in the reciprocal axes of the conventional cell.", "The remaining notes are on the crystal's structure and ground state.", "r²SCAN+U can choose the wrong magnetic order, or give one to a crystal that really has none."], "caution": "Some of these results are doubtful; see the notes after them.", "structure": {"cell": {"a": 4.818, "b": 5.439, "c": 6.585, "alpha": 72.63, "beta": 86.68, "gamma": 69.2}, "sites": [["Cu", "1a", 0, 0, 0], ["Mn", "2i", 0.2891, 0.2633, 0.3064], ["P", "2i", 0.3663, 0.3369, 0.7805], ["O", "2i", 0.1721, 0.6328, 0.6696], ["O", "2i", 0.235, 0.2222, -0.0057], ["O", "2i", 0.3217, 0.6637, 0.1668], ["O", "2i", 0.3936, 0.1478, 0.6409]], "relaxed_in": "r²SCAN+U (U = 1.7 eV on Mn)", "starting_structure": "a calculated one from the Open Quantum Materials Database"}, "values": {"electron_mass_mₑ": 8.1, "electron_masses_by_direction_mₑ": {"at 16° from b": 4.5, "at 16° from the normal to the bc plane": 6.9, "normal to the ab plane": "over 50"}, "electron_density_of_states_mass_mₑ": 8.4, "effective_density_of_conduction_states_at_300_K_per_cm3": 6.1e+20, "conduction_bottom_at": "near k = (−0.22, 0.42, 0.16)", "distance_to_the_next_conduction_band_of_its_spin_eV": 3.15, "distance_to_the_conduction_bottom_of_the_other_spin_eV": 2.83, "hole_mass_mₑ": 2.6, "hole_masses_by_direction_mₑ": {"at 22° from [101]": 1.3, "at 26° from [1−10]": 3.1, "at 21° from [110]": 17}, "hole_density_of_states_mass_mₑ": 2.9, "effective_density_of_valence_states_at_300_K_per_cm3": 1.2e+20, "valence_top_at": "zone-boundary point k = (0, 0, 0.5)", "distance_to_the_next_valence_band_of_its_spin_eV": 0.24, "distance_to_the_valence_top_of_the_other_spin_eV": 0.93}, "ground_state": {"method": "r²SCAN+U", "program": "dft", "energy_above_hull_meV_per_atom": 0, "magnetic_order": "ferrimagnetic"}, "notes_on_the_results": {"notes": ["Electrons, whose edge lies at a point near k = (−0.22, 0.42, 0.16): 4.55 mₑ at 16° from b, 6.86 at 16° from the normal to the bc plane and 180 normal to the ab plane, with a harmonic mean of 8.09. Their density-of-states mass, that of one band with both spins which would hold as many carriers as all their valleys do, is 8.42 mₑ. At the edge's own wavevector, the next band of its spin lies 5.05 eV higher. Among the states within 0.1 eV of the edge, that vertical distance falls to about 3.15 eV. The other spin's edge lies about 2.83 eV higher.", "HSE06 puts the conduction bottom near k = (0.3, 0.51, 0.52), so the electrons' masses may differ from these.", "The gap of these bands, 1.04 eV, is well under HSE06's, 2.75, but HSE06 can overstate the gaps of such compounds, so either may be the nearer.", "The remaining notes are on the crystal's structure and ground state.", "The crystal has moments on Cu, which has no U, and in our tests on such compounds the gap in r²SCAN+U was typically a third of HSE06's."], "on_the_method": {"known_error": "We have no test on magnets or on bands as narrow as its electrons', whose masses depend strongly on the functional and the U, and whose real carriers often hop as small polarons."}}, "run_times": {"this_property": ["r²SCAN+U single point with band energies, 6 runs (13 atoms, 320 k-points, spin-polarised): from 26 s (bands at 1 k-point) to 40 s (bands at 320 k-points) on 16 vCPUs (AMD EPYC), summing to 3.3 min.", "BoltzTraP2, band interpolation and Boltzmann transport (13 atoms, 3 bands, 724 irreducible k-points): 13 s on 4 vCPUs (AMD EPYC).", "Together these used 54 vCPU-minutes."]}}